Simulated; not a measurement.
{"formula": "MnAs2O6", "space_group": "P-31m", "property": "Raman spectrum", "method": {"name": "harmonic modes at Γ, from force constants by displacements in r²SCAN+U", "program": "The DFT code, with our own scripts for the modes and their symmetries", "known_error": "In our tests on 11 magnets with a gap, ten of them with a U, half of 62 measured Raman lines were met within 1.2%, and nine in ten within 3.8%."}, "notes": ["Only a few kinds of bond are examined in naming a mode's motion, so it may also stretch others.", "At third order the DFT code takes a magnet only in a GGA without a U, whose gap is usually far too narrow, and the response may then be several times too large.", "The magnetic order has less symmetry than the atoms, and the modes are averaged over its domains, so any splitting that it causes is left out.", "Scattering by magnons is left out.", "The remaining notes are on the crystal's structure and ground state.", "In our tests on oxides of divalent Mn or Ni, the gap in r²SCAN with a U was mostly too narrow, by up to 1.8 eV.", "r²SCAN+U can choose the wrong magnetic order, or give one to a crystal that really has none."], "values": {"lines_allowed_by_symmetry": 6, "strongest_line_cm-1": null, "strongest_line_percent_of_area": null, "strongest_line_efficiency_1e-9_per_cm_per_sr": null, "total_efficiency_1e-9_per_cm_per_sr": null, "lines": [{"frequency_cm-1": 302, "symmetry": "Eg", "kinetic_energy_and_motion": "O 97%"}, {"frequency_cm-1": 415, "symmetry": "Eg", "kinetic_energy_and_motion": "As 91%"}, {"frequency_cm-1": 421, "symmetry": "A1g", "kinetic_energy_and_motion": "O 100%"}, {"frequency_cm-1": 532, "symmetry": "Eg", "kinetic_energy_and_motion": "O 97%; stretches As–O"}, {"frequency_cm-1": 730, "symmetry": "A1g", "kinetic_energy_and_motion": "O 100%; stretches As–O"}, {"frequency_cm-1": 741, "symmetry": "Eg", "kinetic_energy_and_motion": "O 98%; stretches As–O"}], "optical_modes_by_where_symmetry_allows_them": {"Raman": "2A1g + 4Eg", "infrared": "3A2u + 4Eu", "neither Raman nor infrared": "A1u + 2A2g"}}, "structure": {"cell": {"a": 4.811, "c": 4.711}, "sites": [["Mn", "1a", 0, 0, 0], ["As", "2d", "1/3", "2/3", 0.5], ["O", "6k", 0.369, 0, 0.284]], "relaxed_in": "r²SCAN+U (U = 1.7 eV on Mn)", "starting_structure": "a calculated one from the Materials Project"}, "ground_state": {"method": "r²SCAN+U", "program": "dft", "energy_above_hull_meV_per_atom": 0, "magnetic_order": "antiferromagnetic"}, "notes_on_the_results": {"notes": ["The run for the Raman lines' strengths gave no result.", "A separate calculation of its harmonic spectrum, by frozen waves, found no imaginary mode at its own wavevectors."]}, "run_times": {"this_property": ["r²SCAN+U finite-difference Γ-point phonons with their ground state (36 atoms, 45 k-points, spin-polarised): 35 min on 16 vCPUs (AMD EPYC).", "PBEsol single point (36 atoms, 32 k-points, spin-polarised): 28 s on 4 vCPUs (AMD EPYC).", "PBEsol DFPT Raman tensors and χ⁽²⁾ with their ground state, stopped by an error (36 atoms, 4×4×4 k-mesh, spin-polarised): 15 min on 16 vCPUs (AMD EPYC).", "Together these used 13 vCPU-hours."]}}